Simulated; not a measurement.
{"formula": "ZrIr6Al5", "space_group": "Cmmm", "property": "plasma frequency and Fermi velocity", "method": {"name": "r²SCAN", "program": "The DFT code and BoltzTraP2 26.3.1", "known_error": "In our tests on 28 metals, its plasma frequencies missed the measured ones by 13% in the median and were mostly too high, most of all in the magnets Fe and FeSn, at 1.7 and 2.6 times the measured."}, "notes": ["BoltzTraP2 interpolated the bands from 1400 irreducible k-points. The sums over the Fermi surface are at 300 K, without spin–orbit coupling. The plasma frequency is Drude's, unscreened. All electrons are taken to have one mean free path λ, which isn't calculated. Correlations that make electrons heavier are left out."], "values": {"plasma_frequency_eV": 4.62, "rms_fermi_velocity_1e5_m_per_s": 7.0, "resistivity_times_mean_free_path_1e-16_ohm_m2": 16.6, "lowest_plasma_frequency_eV": 3.33, "highest_plasma_frequency_eV": 6.27, "resistivity_times_mean_free_path_along_best_axis_1e-16_ohm_m2": 8.56, "resistivity_times_mean_free_path_along_worst_axis_1e-16_ohm_m2": 35.3}, "structure": {"cell": {"a": 4.182, "b": 12.563, "c": 6.519}, "sites": [["Zr", "2a", 0, 0, 0], ["Ir", "4l", 0, 0.5, 0.266], ["Ir", "8n", 0, 0.1696, 0.259], ["Al", "2d", 0, 0, 0.5], ["Al", "4i", 0, 0.3289, 0], ["Al", "4j", 0, 0.3342, 0.5]], "relaxed_in": "r²SCAN", "starting_structure": "a calculated one from the Alexandria database"}, "ground_state": {"method": "r²SCAN", "program": "dft", "energy_above_hull_meV_per_atom": 51, "magnetic_order": "none"}, "notes_on_the_results": {"notes": ["The plasma frequency is 6.27 eV along c, 3.69 along a and 3.33 along b, with a root mean square of 4.62. On their own k-mesh, these sums have 0.24 states per eV and atom at the Fermi level.", "The resistivity times λ is 8.56 × 10⁻¹⁶ Ω m² along c, 27.9 along a and 35.3 along b, with a harmonic mean of 16.6."]}, "run_times": {"this_property": ["r²SCAN single point with band energies, 8 runs (12 atoms, 240 k-points): from 8 s (bands at 88 k-points) to 18 s (bands at 700 k-points) on 16 vCPUs (AMD EPYC), summing to 1.9 min.", "BoltzTraP2, band interpolation and Boltzmann transport, 4 runs (12 atoms, 5 bands): from 8 s (88 irreducible k-points) to 20 s (1,400 irreducible k-points) on 4 vCPUs, summing to 47 s.", "Together these used 33 vCPU-minutes."]}}